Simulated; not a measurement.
{"molecule": "TeCl3", "what": "The cross section and rate for the ionisation of tellurium trichloride by electrons, with its polarisability, in the gas", "formula": "Cl3Te", "about": "Each species is calculated as one molecule in vacuum, in its lowest form found. Molecules are chosen to fill series, and some have never been made.", "series": ["The ions of MCl3, in the gas", "The ions of TeX3, in the gas", "The ions of TeClₙ, in the gas"], "method": {"structure": "The lowest form found of the neutral, a doublet, from starts that the learned potential OrbMol-v2 proposed. It was relaxed in ωB97X-D3(BJ), in PySCF.", "cross_section": "The binary-encounter-Bethe (BEB) model of Kim and Rudd (Phys. Rev. A 50, 3954), a formula with no fitted constant, on the binding and kinetic energies of Hartree–Fock orbitals from PySCF 2.15.1. Those are in def2-TZVP. The level with the largest share (92%) of the orbital that ωB97X-D3(BJ)'s ion lacks is moved to ωB97M-V's vertical ionisation energy, as is any that lies above that, and the others keep Hartree–Fock's energies, which are often too deep. The rates depend strongly on those levels, so they're rougher than the peak. It's the total over all the ions that a collision gives, but leaves out excitation followed by autoionisation. Orbitals of like energies are listed together. Atoms beyond Ne have that basis uncontracted, and SBKJC core potentials, after Huo and Kim (Chem. Phys. Lett. 319, 576). Ionisation from those cores is left out.", "on_G₀W₀'s_levels": "The same sum, on ωB97X-D3(BJ)'s orbitals in that basis, with their binding energies from PySCF's G₀W₀ (density-fitted, by analytic continuation), and with no level moved. Each estimates a band of the photoelectron spectrum, without spin–orbit coupling, though beyond about 20 eV a real band often breaks up into satellites. Levels that DFT puts deeper than 40 eV only keep DFT's energies, and are marked so. A level's make-up is Löwdin's, in the free atoms' orbitals. Each spin has levels of its own, which only roughly stand for the ion's multiplets.", "dipole_and_polarisability": "ωB97M-V without its VV10 term, in PySCF, with all electrons in x2c-TZVPPall and diffuse functions. The polarisability is the electronic part alone, from the dipole in small static fields."}, "checks_against_measurements": ["On 13 measured peak cross sections of main-group molecules (etchants, CO2 and halides of Si, Ga, Ge and Sn), BEB on Hartree–Fock's levels is off by a mean of 1.54 Å² (20.6%), and it misses the limits that were set beforehand (20% in values, 50% in their differences, and 85% of those with the right sign). Its mean signed error is -9.8%, and its largest is 3.71 Å². Its differences between related molecules are 38% off, and 10 of the 11 that are clearly not zero have the right sign. On those 13, BEB on G₀W₀'s levels is off by 22.7%, and misses the limits too. On 7 more (alcohols, oxides of nitrogen and C2H2), which are too few to judge, the two are off by 12.5% and 20.6%, or 16.1% and 19.5% with a rough value for SiMe4.", "The rates, and the cross sections away from the peak, aren't checked.", "On 240 measured photoelectron bands up to 20 eV, of 50 small closed-shell molecules with no metal (matched in order), G₀W₀ is off by a mean of 0.24 eV (1.6%) and at most 1.0 eV, which passes the limit of 3% that was set beforehand. On 58 measured first bands of closed shells, many with heavy atoms, G₀W₀ is off by a mean of 0.15 eV (1.3%) and at most 0.5 eV, which passes the limit of 3% that was set beforehand. Radicals' aren't checked.", "On 16 measured polarisabilities (of hydrides, halides, three metallocenes and OsO4), ωB97M-V is off by a mean of 0.31 Å³ (3.6%), which passes the limit of 6% that was set beforehand, as do its trends. It had no case like this one, so this counts as unchecked."], "vertical_ionisation_energy_eV": {"ωB97M-V": 9.36, "PBE0-D3(BJ)": 9.26, "r²SCAN-D4": 9.14, "B2GP-PLYP-D3(BJ)": 9.21, "CCSD(T)": 9.15}, "Hartree–Fock_orbitals_[binding_eV,kinetic_eV,electrons]": [[10.2, 21.8, 1, "moved to the ionisation energy"], [10.9, 22.5, 1], [11.5, 23.3, 1], [12.4, 23.7, 4], [12.6, 22.8, 2], [13.0, 22.5, 1], [13.3, 22.6, 1], [13.9, 22.0, 2], [14.2, 20.3, 1], [15.1, 17.7, 1], [15.5, 19.3, 2], [15.7, 19.1, 1], [16.1, 19.3, 1], [22.1, 14.3, 1], [23.5, 14.3, 1], [29.4, 14.3, 4], [31.4, 12.3, 2]], "BEB_cross_section_Å²": {"10 eV": 0.0613, "12 eV": 0.351, "15 eV": 1.91, "20 eV": 5.37, "30 eV": 9.75, "50 eV": 13.1, "70 eV": 13.6, "100 eV": 12.9, "200 eV": 9.81, "500 eV": 5.56, "1000 eV": 3.32}, "its_peak": {"eV": 67, "Å²": 13.6}, "BEB_rate_coefficient_for_Maxwellian_electrons_m³_per_s": {"kT = 2 eV": {"value": 2.9e-16, "with_the_methods'_highest_and_lowest_ionisation_energies": [2.9e-16, 3.1e-16]}, "kT = 3 eV": {"value": 2.6e-15, "with_the_methods'_highest_and_lowest_ionisation_energies": [2.6e-15, 2.7e-15]}, "kT = 5 eV": {"value": 1.8e-14, "with_the_methods'_highest_and_lowest_ionisation_energies": [1.8e-14, 1.9e-14]}, "kT = 10 eV": {"value": 9.7e-14, "with_the_methods'_highest_and_lowest_ionisation_energies": [9.7e-14, 9.8e-14]}}, "on_G₀W₀'s_levels": {"G₀W₀_levels_[binding_eV,kinetic_eV,electrons,make-up]": [[9.4, 21.8, 1, "50% Te 5p, 47% Cl 3p"], [10.7, 23.6, 1, "76% Cl 3p"], [11.0, 24.0, 1, "81% Cl 3p"], [11.5, 24.1, 3, "100% Cl 3p"], [11.8, 23.3, 3, "97% Cl 3p"], [12.0, 22.7, 1, "99% Cl 3p"], [12.3, 22.9, 1, "93% Cl 3p"], [12.9, 22.0, 2, "98% Cl 3p"], [13.3, 19.0, 1, "77% Cl 3p, 21% Te 5p"], [13.9, 17.1, 1, "61% Cl 3p, 37% Te 5p"], [14.6, 19.4, 3, "66% Cl 3p, 26% Te 5p"], [14.8, 19.1, 1, "68% Cl 3p, 24% Te 5p"], [20.1, 14.8, 1, "52% Te 5s, 28% Cl 3s"], [20.8, 14.9, 1, "52% Te 5s, 32% Cl 3s"], [24.8, 14.4, 4, "89% Cl 3s"], [26.7, 11.8, 2, "70% Cl 3s, 22% Te 5s"]], "BEB_cross_section_Å²": {"10 eV": 0.0604, "12 eV": 0.522, "15 eV": 2.76, "20 eV": 6.69, "30 eV": 11.6, "50 eV": 15.1, "70 eV": 15.4, "100 eV": 14.5, "200 eV": 10.9, "500 eV": 6.12, "1000 eV": 3.64}, "its_peak": {"eV": 64, "Å²": 15.4}, "BEB_rate_coefficient_for_Maxwellian_electrons_m³_per_s": {"kT = 2 eV": 4.1e-16, "kT = 3 eV": 3.5e-15, "kT = 5 eV": 2.3e-14, "kT = 10 eV": 1.2e-13}, "agreement": "Its first level, at 9.37 eV, is within 1% of ωB97M-V's vertical ionisation energy without its spin–orbit shift. Its peak is 14% above that on Hartree–Fock's levels, and its rate at kT = 3 eV is 33% above theirs."}, "in_ωB97M-V": {"dipole_moment_D": 1.32, "mean_polarisability_Å³": 13.6}, "atoms_in_ωB97X-D3(BJ)_Å": "Te 0.000 0.000 0.000; Cl -1.468 -1.327 1.367; Cl -1.803 0.932 -1.045; Cl 1.283 1.988 -0.438", "run_times": ["ωB97X-D3(BJ) relaxations of a neutral species, with its vibrations, and its single points in four functionals and with spin–orbit coupling, and its ions at that structure, its Hartree–Fock orbitals and its dipole in small fields, in PySCF (4 atoms): 549 s on 4 vCPUs (AMD EPYC).", "ωB97X-D3(BJ) single points of a neutral and its cation, with the neutral's Hartree–Fock orbitals and G0W0 levels, in PySCF (4 atoms): 67 s on 4 vCPUs (Intel Xeon)."]}